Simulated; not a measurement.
{"formula": "ScZrAu6", "space_group": "Pmm2", "property": "optical response and colour of a metal", "method": {"name": "r²SCAN", "program": "dft", "known_error": "In our tests on 21 metals, its reflectance near 633 nm missed the measured one by 4 percentage points in the median, but by 19 to 28 in copper, TiN and AuAl₂, and in an earlier test by 38 in VN."}, "notes": ["The spectrum is that of independent particles, without local fields or spin–orbit coupling. The free electrons' damping isn't calculated, but taken as 0.1 eV. The transitions between bands are smeared by 0.1 eV, and their lifetimes, which would smooth peaks and dips, are left out.", "A reflectance is a flat surface's at normal incidence, and the colour is that of its mirror reflection in daylight. They and ε are means over polarisations. The film is free-standing and has that mean ε, and the sunlight is AM1.5G. The sphere is far smaller than the wavelength, and a value for a range is a mean over photon energy. The dip is the lowest clear local minimum from 390 to 750 nm, and its place is only rough.", "r²SCAN puts the filled d bands of Au too high, so any transitions from them begin too low, in a true metal by some tenths of an eV.", "The lowest plasmon is taken as the first energy at which ε₁ rises through zero with an ε₂ under 2, or under 5 if that zero is sharp. The strongest peak of energy loss can lie far higher. Over 8 eV ε₁ often grazes zero, so the plasmon can be many eV wide, and another zero could have counted. Its energy hasn't been tested against measurement."], "structure": {"cell": {"a": 4.855, "b": 6.009, "c": 4.965}, "sites": [["Sc", "1a", 0, 0, 0], ["Zr", "1d", 0.5, 0.5, 0.312], ["Au", "1b", 0, 0.5, 0.999], ["Au", "1c", 0.5, 0, 0.3129], ["Au", "2g", 0, 0.2519, 0.4935], ["Au", "2h", 0.5, 0.247, 0.8174]], "relaxed_in": "r²SCAN", "starting_structure": "a calculated one from the Open Quantum Materials Database"}, "values": {"unscreened_plasma_energy_of_free_electrons_eV": 4.14, "least_unscreened_plasma_energy_over_polarisations_eV": 3.74, "polarisation_of_plasmon_and_onset": "along b", "lowest_plasmon_eV": 11.52, "interband_onset_eV": null, "reflectance_percent": {"450 nm": 40, "550 nm": 51, "633 nm": 53, "650 nm": 54}, "permittivity_at_633_nm": {"ε1": 1.1, "ε2": 16}, "dip_in_reflectance": {"wavelength_nm": 430, "reflectance_percent": 38}, "interband_ε2": {"0.5 eV": 84, "0.75 eV": 42, "1 eV": 30, "1.25 eV": 22, "1.5 eV": 17, "2 eV": 15, "3 eV": 11, "5 eV": 11}, "colour_CIELAB": {"L*": 76, "a*": -2, "b*": 11, "C*": 11}, "sunlight_absorbed_by_an_opaque_piece_percent": 43, "daylight_through_a_10_nm_film_percent": 30, "width_of_hyperbolic_range_eV": 0.0, "absorption_of_a_small_sphere_in_water_um2_per_um3": {"400 to 700 nm": 18, "700 to 1350 nm": 6.0}, "mean_interband_ε2_from_800_to_2500_nm": 35}, "ground_state": {"method": "r²SCAN", "program": "dft", "energy_above_hull_meV_per_atom": 2, "magnetic_order": "none"}, "notes_on_the_results": {"notes": ["The free electrons' plasma energy is 4.14 eV (3.8 along a, 4.8 along b and 3.7 along c). The plasmon is given for light polarised along b, where the crystal conducts best. That polarisation's ε₁ first rises through zero at 2.71 eV, but with an ε₂ of 7.6 that is too damped to count as a plasmon. The lowest zero that is sharp, or has little loss, is the plasmon at 11.52 eV.", "Up to 8 eV, the mean ε₂ of the transitions between bands has a local peak of 14 at 4.5 eV. For light polarised along b, the ε₂ of the transitions between bands is already over 1 at 0.3 eV, the lowest energy that is looked at, so no onset is given. A clear window, in which it stays under 1 just above the plasmon, is looked for only where the plasmon lies under 5 eV.", "At 633 nm, by axis, ε is 4.7 + 15i along a, −8.4 + 10i along b and 7.0 + 21i along c. Depending on the polarisation, it reflects 45% along a, 64% along b and 51% along c, a contrast of 19 points.", "The absorption of a small sphere of it in water has no strong, clear peak between 0.5 and 5 eV, but rises to 49 μm² per μm³ by 5 eV. The sphere's plasmon needs ε₁ near −3.5 and a small ε₂.", "From 1.22 eV to 2.71 eV, ε₁ is negative for one polarisation and positive for another, and that is the widest of several such stretches. But to count as hyperbolic it has to be larger in size than ε₂ in both, and no such range is 0.05 eV wide. Within that stretch it comes nearest at 1.80 eV, where ε is 4.3 + 14i along a, −12 + 12i along b and 7.8 + 19i along c."]}, "run_times": {"this_property": ["r²SCAN single point with independent-particle optics (8 atoms, 420 k-points, 53 empty bands, k·p interpolation between the k-points): 49 min on 4 vCPUs (AMD EPYC)."]}}